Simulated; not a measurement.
{"material": "amorphous Sb₁₃Te₈₇", "family": "selector and phase-change alloys", "design": {"base": "Te", "second": "Sb", "second_percent": 13, "third": null, "third_percent": 0, "fourth": null, "fourth_percent": 0}, "nominal_atomic_percent": {"Sb": 13.0, "Te": 87.0}, "method": "One cell of this glass. A learned potential (a NEP) made a melt of about 100 atoms at 1400 K. The DFT code then cooled it on r²SCAN+rVV10's own forces, from 1200 to 300 K at 14 K/ps under 0.3 GPa, at Γ, with large-core PAW datasets, a cutoff of 300 eV, a smearing of 0.15 eV, steps of 12 fs and a loose convergence of the electrons. It then relaxed the atoms and the volume at 0 K, with its usual datasets. One cell's values scatter about the glass's. The load was chosen to bring six trial glasses near their measured densities when a learned potential cooled them. So fast a quench leaves more disorder than a real glass has, and the composition may really crystallise or unmix. The DFT code calculated the cells in r²SCAN+rVV10 at Γ, without spin. A cell counts as relaxed if no force is over 0.15 eV/Å. A learned potential proposes how the ions follow a strain or a field, and directions in which it slides are pinned. That can leave one cell's modulus a fifth too high. The moduli are Voigt's averages, an upper bound. Neighbours are counted within 0.4 Å of the sum of their covalent radii but not across four-membered rings, and their means are over the atoms. The mean bond length averages each kind of bond's median. The formation energy is from the elements' crystals, in the same build and at the same cutoff but on their own k-meshes, with no correction. The electrons' responses are plain r²SCAN's. ε∞ and the Born charges are by perturbation theory, on a shifted 2×2×2 mesh. The spectrum is the DFT code's, of independent electrons on a 2×2×2 mesh, with the empty bands raised by HSE06's shift. Tauc's line is fitted where α is 100,000 to 400,000 per cm. The index is at 1550 nm, from that spectrum alone. The index leaves out the defects' absorption, below the Tauc gap or under 0.25 eV in r²SCAN. From that cut up to the foot of the range of Tauc's fit, or to 0.2 eV above the cut if that is higher, ε₂ is capped by a curve of Tauc's form, (1 − cut/E)², which is scaled to meet the spectrum there, so that ε₂ falls to zero with no step. That shape is a choice. The cut, and the share of ε₂ that the cap keeps, are the whole glass's. A nearly gapless cell's index can be a fifth from the others'. In plain r²SCAN this cell's gap is 0.64 eV at Γ, but 0.31 eV on the spectrum's mesh, so a gap at Γ overstates its band gap.", "check_against_measurements": "None of these values has been checked against measurements.", "atoms_in_the_cell": {"Sb": 14, "Te": 90}, "density_g_per_cm3": 5.673, "youngs_modulus_gpa": null, "mean_coordination": 2.346, "mean_bond_length_angstrom": 2.842, "formation_energy_ev_per_atom": 0.075, "static_dielectric_constant": 39.962, "refractive_index": 4.972, "tauc_gap_ev": 0.637, "bulk_modulus_gpa": null, "shear_modulus_gpa": null, "electronic_dielectric_constant": 19.444, "hse06_gap_between_levels_at_gamma_ev": 0.928, "failures": [], "structure_relaxed_by_dft": {"cubic_cell_side_angstrom": 15.688, "positions_angstrom": {"Sb": [[12.204, 4.625, 14.307], [1.014, 3.759, 13.667], [14.979, 5.789, 4.512], [4.527, 5.771, 6.19], [7.207, 11.949, 11.472], [3.684, 11.776, 8.198], [10.038, 13.732, 2.619], [4.147, 14.293, 0.419], [10.961, 4.729, 4.9], [6.644, 8.58, 8.216], [11.15, 13.089, 10.486], [11.598, 10.895, 15.292], [4.197, 4.752, 0.318], [3.995, 8.091, 12.99]], "Te": [[0.603, 9.392, 9.107], [8.895, 11.947, 8.943], [2.382, 6.382, 11.394], [2.24, 15.138, 2.406], [2.122, 1.917, 0.87], [2.122, 15.026, 7.182], [6.671, 2.768, 6.022], [10.539, 1.411, 2.495], [2.548, 8.451, 3.788], [12.613, 12.477, 7.689], [9.471, 3.393, 14.341], [2.564, 13.4, 10.378], [0.931, 11.571, 4.807], [14.694, 13.888, 1.065], [5.21, 6.255, 8.891], [13.262, 1.312, 2.81], [13.134, 5.275, 8.263], [14.761, 9.085, 6.826], [12.405, 13.671, 15.213], [8.527, 9.667, 12.588], [7.069, 10.074, 4.596], [1.862, 6.954, 6.121], [9.364, 13.364, 12.965], [12.302, 7.597, 1.386], [1.835, 10.918, 0.653], [6.361, 6.651, 12.481], [11.315, 14.707, 6.47], [0.885, 13.015, 14.85], [7.69, 3.623, 2.22], [5.814, 9.5, 0.67], [15.234, 1.796, 15.041], [5.086, 10.095, 10.061], [2.988, 12.086, 2.959], [5.529, 14.944, 11.904], [10.886, 4.778, 2.039], [6.983, 5.617, 0.441], [7.623, 3.312, 8.471], [0.171, 14.167, 5.411], [13.118, 2.182, 12.923], [4.355, 14.335, 5.323], [5.589, 4.01, 12.948], [9.827, 10.824, 2.343], [15.204, 11.69, 10.41], [9.319, 5.767, 7.897], [0.889, 2.721, 7.7], [9.039, 8.6, 10.065], [13.59, 9.884, 13.527], [13.801, 10.036, 1.128], [13.746, 4.169, 2.26], [8.714, 13.901, 5.113], [5.311, 12.054, 13.86], [9.705, 2.736, 11.4], [3.125, 7.327, 15.546], [3.874, 3.046, 6.682], [6.924, 7.965, 2.664], [12.22, 7.676, 4.216], [9.494, 5.498, 11.097], [0.327, 7.258, 2.398], [4.696, 9.526, 5.932], [12.288, 8.041, 7.597], [15.649, 7.441, 12.109], [12.465, 10.625, 4.056], [11.686, 6.636, 12.448], [13.764, 14.361, 11.837], [15.216, 3.167, 11.359], [9.407, 14.925, 8.889], [6.542, 15.403, 1.518], [0.685, 3.278, 3.655], [3.724, 4.883, 3.081], [10.881, 10.648, 6.443], [10.102, 1.963, 5.303], [5.267, 1.013, 9.728], [14.695, 2.113, 5.711], [12.768, 10.274, 10.861], [6.523, 13.191, 3.29], [10.703, 1.035, 15.027], [15.105, 6.004, 14.464], [13.368, 1.796, 8.731], [5.139, 2.485, 2.625], [3.884, 3.046, 11.0], [3.663, 0.826, 14.419], [8.536, 6.041, 5.243], [10.443, 2.152, 8.596], [12.568, 13.832, 3.897], [7.979, 11.192, 0.106], [0.208, 5.379, 8.518], [2.885, 11.648, 12.537], [14.392, 14.922, 9.191], [7.899, 0.028, 13.242], [5.844, 13.461, 7.52]]}}, "notes_on_the_results": {"why_null": "Values of youngs_modulus_gpa, bulk_modulus_gpa and shear_modulus_gpa that aren't known to be sound are left out."}, "run_times": ["melt and quench on a learned NEP in LAMMPS, and an anneal on PET-MAD-S 1.6, of which only 4 hot melts are used here, 6 runs (97 to 104 atoms): 665 to 1,443 s each on 4 vCPUs (AMD EPYC, Intel Xeon).", "r²SCAN+rVV10 dynamics in the DFT code, for one of a quench's four stages, 16 runs (97 to 104 atoms): 2,828 to 7,747 s each on 16 vCPUs (AMD EPYC, Intel Xeon).", "r²SCAN+rVV10 relaxation, 4 runs (97 to 104 atoms): 226 to 1,083 s each on 8 vCPUs (Intel Xeon).", "r²SCAN+rVV10 elastic constants in the DFT code, with the ions' moves proposed by the learned potential PET-MAD-S 1.6, 4 runs (97 to 104 atoms): 210 to 668 s each on 16 vCPUs (AMD EPYC, Intel Xeon).", "r²SCAN optical spectrum and HSE06 levels in the DFT code, 4 runs (97 to 104 atoms): 125 to 271 s each on 16 vCPUs (AMD EPYC, Intel Xeon).", "r²SCAN response to a field in the DFT code, 4 runs (97 to 104 atoms): 680 to 2,232 s each on 16 vCPUs (AMD EPYC, Intel Xeon).", "r²SCAN+rVV10 force constants in the DFT code, along moves proposed by the learned potential PET-MAD-S 1.6, 4 runs (97 to 104 atoms): 166 to 228 s each on 16 vCPUs (AMD EPYC, Intel Xeon)."]}